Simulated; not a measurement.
{"formula": "CuMg2AlSe4", "space_group": "I-42m", "property": "quasiparticle band gap", "method": {"name": "G₀W₀ from r²SCAN with the DFT code's correction for the incomplete basis, without phonons or spin–orbit coupling, but for the values that name the coupling", "program": "The DFT code, with the basis correction from", "known_error": "In our tests on 40 compounds of Cu, G₀W₀ from r²SCAN with the basis correction and the self-energy's diagonal alone missed 26 measured band gaps by 0.3 eV on average (by 14% in the median) and by 0.8 at worst, and was too wide in 6 and too narrow in 20. It lay from 0.19 eV below to 0.78 eV above the 14 measured optical gaps, which excitons can lower, and differed from them by 7% in the median. Spin–orbit coupling was included in those tests."}, "notes": ["For the gap with spin–orbit coupling, each band edge is moved as the coupling moves it in r²SCAN.", "Excitons absorb light below this gap: by some tens of meV in a covalent semiconductor, by up to several tenths of an eV in an oxide, and by 1 to 4 eV where molecular ions or separate groups, such as NO₂⁻ or VO₄³⁻, hold them."], "values": {"band_gap_eV": 3.08, "gap_type": "direct", "valence_top_at": "Γ", "conduction_bottom_at": "Γ", "least_direct_gap_eV": 3.08, "numerical_error_eV": 0.25, "quasiparticle_weight_at_valence_top": 0.71, "quasiparticle_weight_at_conduction_bottom": 0.81, "gap_between_the_same_states_in_r²SCAN_eV": 1.94, "gap_between_the_same_states_with_bare_exchange_eV": 11.4, "band_gap_with_spin_orbit_eV": 3.06, "least_direct_gap_with_spin_orbit_eV": 3.06}, "structure": {"cell": {"a": 5.767, "c": 11.493}, "sites": [["Cu", "2a", 0, 0, 0], ["Mg", "4d", 0, 0.5, 0.25], ["Al", "2b", 0, 0, 0.5], ["Se", "8i", 0.2457, 0.2457, 0.3844]], "relaxed_in": "r²SCAN", "starting_structure": "a calculated one from the Alexandria database"}, "ground_state": {"method": "r²SCAN", "program": "dft", "energy_above_hull_meV_per_atom": 18, "band_gap_eV": 1.94, "magnetic_order": "none"}, "notes_on_the_results": {"notes": ["On 32 k-points, with the screening and the empty bands cut off at 100 eV, G₀W₀'s gap is an unconverged 2.58 eV between the final edge states. Extrapolating the mesh, from 16 and 32 points, changes that by +0.05 eV. The DFT code's own correction for the incomplete basis, taken from two further runs on that finer mesh, one without it and one with it and with the program's own choice of bands and screening cutoff, changes it by +0.46 eV. The numerical error is about ±0.25 eV, mostly from the basis. The basis's share of that error isn't measured for this crystal, but is taken as 40% of the correction, and at least 0.25 eV.", "The compact d levels of Cu converge very slowly with the basis in GW, so where they form a band edge, the gap rests on the DFT code's correction for that basis, and may be off by a few tenths of an eV.", "Spin–orbit coupling changes r²SCAN's gap by under 0.02 eV.", "As is usual, this G₀W₀ takes only the self-energy's diagonal, and linearises the quasiparticle equation. The weights Z are from the runs without the basis correction.", "The DFT code gives the quasiparticle levels and their correction for the basis, and our own scripts extrapolate them in k-points and interpolate them onto a denser mesh of k-points."]}, "run_times": {"this_property": ["G₀W₀@r²SCAN quasiparticle energies with their ground state, 2 runs (8 atoms, 487 bands, 100 eV screening cutoff): 18 s (16 k-points) and 30 s (32 k-points) on 4 vCPUs (AMD EPYC).", "r²SCAN single point with band energies, 2 runs (8 atoms, 75 k-points): 9 s (bands at 6 k-points) and 9 s (bands at 1 k-point) on 4 vCPUs (AMD EPYC).", "G₀W₀@r²SCAN quasiparticle energies without the basis correction, with their ground state (8 atoms, 32 k-points, 487 bands, 100 eV screening cutoff): 46 s on 4 vCPUs (Intel Xeon).", "G₀W₀@r²SCAN quasiparticle energies with the basis correction, with their ground state (8 atoms, 32 k-points, 307 bands, 101 eV screening cutoff): 43 s on 4 vCPUs (Intel Xeon).", "r²SCAN+SOC single point with band energies (8 atoms, 75 k-points, with a search for the band edges over many further k-points): 12 s on 16 vCPUs (AMD EPYC).", "Together these used 14 vCPU-minutes."]}}